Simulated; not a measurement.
{"formula": "C16H14CdN4O2Se2", "space_group": "P2_1/c", "property": "refractive index and optical absorption", "method": {"name": "r²SCAN+rVV10 by independent particles, moved to HSE06's gap, without excitons, local fields, phonons or spin–orbit coupling", "program": "dft", "known_error": "In our tests on 54 crystals with direct gaps over 1.2 eV, it missed the refractive index measured below the gap by 3% on average, while Abbe numbers were about a quarter too high, and absorption near the edge was often only half the measured."}, "notes": ["Local fields would lower the index and the absorption most for light polarised perpendicular to its chains.", "The onsets share the error of HSE06's gap. In our tests on 150 semiconductors to which it gave 1 to 4 eV, HSE06 missed the measured gap by 0.3 eV on average, and was up to about 1 eV too narrow in ionic ones.", "Coordinates of k are in the reciprocal axes of the conventional cell.", "The remaining notes are on the crystal's structure and ground state.", "The gap in r²SCAN+rVV10 is typically 20 to 30% too narrow, by our tests."], "values": {"refractive_index_at_long_wavelengths": 1.81, "electronic_permittivity": 3.28, "refractive_index_at_589_nm": 1.86, "refractive_index_at_589_nm_by_polarisation": {"at 31° from c": 1.65, "along b": 1.81, "at 34° from a": 2.1}, "birefringence_at_long_wavelengths": 0.401, "birefringence_at_589_nm": 0.447, "abbe_number": 21, "onset_of_direct_absorption_at_1_per_μm_eV": 3.59, "onset_above_band_gap_eV": 0.16, "onset_of_direct_absorption_at_10_per_μm_eV": 4.91, "direct_absorption_at_589_nm_per_μm": 0, "efficiency_of_an_ideal_solar_cell_0.5_μm_thick_by_direct_absorption_percent": 0.9}, "structure": {"cell": {"a": 5.914, "b": 17.997, "c": 8.48, "beta": 92.59}, "sites": [["Cd", "2a", 0, 0, 0], ["C", "4e", 0.0051, 0.227, 0.2475], ["C", "4e", 0.0365, 0.6638, 0.343], ["C", "4e", 0.1943, 0.2285, 0.3491], ["C", "4e", 0.2815, 0.1056, 0.2636], ["C", "4e", 0.3054, 0.6036, 0.0205], ["C", "4e", 0.3367, 0.1668, 0.3582], ["C", "4e", 0.4592, 0.6697, 0.032], ["C", "4e", 0.493, 0.0672, 0.8521], ["O", "4e", 0.4219, 0.7255, 0.9536], ["N", "4e", 0.0985, 0.1039, 0.1649], ["N", "4e", 0.3256, 0.5626, 0.5877], ["H", "4e", 0.1112, 0.7267, 0.7641], ["H", "4e", 0.1826, 0.6606, 0.4247], ["H", "4e", 0.1522, 0.6182, 0.9515], ["H", "4e", 0.2367, 0.2233, 0.921], ["H", "4e", 0.2617, 0.583, 0.1361], ["H", "4e", 0.3864, 0.0561, 0.2656], ["H", "4e", 0.3914, 0.558, 0.9624], ["Se", "4e", 0.2191, 0.073, 0.7553]], "relaxed_in": "r²SCAN+rVV10", "starting_structure": "a measured one from the Crystallography Open Database"}, "ground_state": {"method": "r²SCAN+rVV10", "program": "dft", "energy_above_hull_meV_per_atom": 259, "magnetic_order": "none"}, "notes_on_the_results": {"notes": ["Every transition is moved up by 0.82 eV, which makes the least direct gap 3.51 eV, as in HSE06. The band gap in HSE06 is 3.43 eV, and without phonons nothing is absorbed between the two.", "The transition across r²SCAN+rVV10's least direct gap, at the zone-boundary point k = (0.5, 0, 0), is weak: its Kane energy 2|p|²/m is 0.07 eV, as a mean over polarisations. That is summed over the 2 transitions within about 0.03 eV of the lowest. The first transition at that point whose mean Kane energy is 1 eV or more lies 1.36 eV higher.", "Some polarisation reaches 1 per μm at 3.55 eV, and at 3.75 eV all of them do, a spread of 0.20 eV. The first polarisation lies at 20° from c and the last at 25° from a, 83° apart.", "Up to 11 eV, the mean ε₂, smoothed by 0.1 eV, has 7 peaks, of which the lowest in energy and the most prominent are 0.57 at 3.9 eV, 4.1 at 5.2 eV, 5.9 at 5.9 eV and 2.5 at 7.5 eV.", "The remaining notes are on the crystal's structure and ground state.", "Its volume ends 7% smaller than in the measured structure from which it began. The calculation leaves out thermal and zero-point expansion."]}, "run_times": {"this_property": ["HSE06 single point with band energies (78 atoms, 8 k-points, bands at 4 k-points): 48 s on 32 vCPUs (AMD EPYC).", "r²SCAN+rVV10 single point with independent-particle optics (78 atoms, 20 k-points, 367 bands, k·p interpolation between the k-points): 85 s on 16 vCPUs (AMD EPYC).", "r²SCAN+rVV10 single point with independent-particle optics (78 atoms, 20 k-points, 1 k-point for the optics, 114 empty bands): 51 s on 16 vCPUs (AMD EPYC).", "Together these used 62 vCPU-minutes."]}}